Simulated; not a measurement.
{"formula": "Fr2NaVF6", "space_group": "C2/m", "property": "effective masses", "method": {"name": "r²SCAN+U without spin–orbit coupling or phonons, as the bare bands' conductivity masses, averaged over each edge's carriers at 300 K", "program": "The DFT code and BoltzTraP2 26.3.1"}, "notes": ["A carrier's mass is the harmonic mean over directions.", "The distance to the next band is the least at one k-point, among the states within 0.1 eV of the edge.", "A density-of-states mass is that of one band with both spins which would hold as many carriers.", "The moments are held in their order, which a real crystal may have lost at 300 K. Another order, even of nearly the same energy, can halve or double a heavy mass.", "Values are capped at 50 mₑ. A heavier mass is only rough, and the interpolation's noise can make it far too light.", "These masses can depend strongly on the U, and with the same U two codes differed by a quarter in one of our tests. Real carriers in such a crystal may hop as small polarons, which are left out.", "Coordinates of k are in the reciprocal axes of the conventional cell.", "The remaining notes are on the crystal's structure and ground state.", "Nearly all the compounds of Fr from which the hull is built are copies of like elements' compounds, so a missing competing phase is likelier than usual.", "In our tests on five chlorides and bromides, the gap in r²SCAN with a U was up to 1.5 eV too narrow. We have tested no fluoride, whose gap may be several eV too narrow.", "r²SCAN+U can choose the wrong magnetic order, or give one to a crystal that really has none.", "With a U, an order of the d orbitals can distort a crystal far more than it really does."], "caution": "Some of these results are doubtful; see the notes after them.", "structure": {"cell": {"a": 11.055, "b": 6.356, "c": 10.873, "beta": 109.95}, "sites": [["Fr", "4i", 0.127, 0, 0.3831], ["Fr", "4i", 0.2836, 0, 0.8469], ["Na", "4i", 0.4031, 0, 0.2093], ["V", "2a", 0, 0, 0], ["V", "2d", 0, 0.5, 0.5], ["F", "4i", 0.1831, 0, 0.109], ["F", "4i", 0.3984, 0, 0.6168], ["F", "8j", 0.0379, 0.2206, 0.8921], ["F", "8j", 0.1087, 0.2897, 0.6157]], "relaxed_in": "r²SCAN+U (U = 1 eV on V)", "starting_structure": "a guess, made by putting other elements into another crystal's structure, with its cell estimated from like compounds, by learned potentials and a fit to DFT's volumes"}, "values": {"electron_mass_mₑ": "over 50", "electron_masses_by_direction_mₑ": {"along b": "over 50", "at 5° from a": "over 50", "at 5° from the normal to the ab plane": "over 50"}, "electron_density_of_states_mass_mₑ": 19, "effective_density_of_conduction_states_at_300_K_per_cm3": 2.1e+21, "conduction_bottom_at": "Γ", "distance_to_the_next_conduction_band_of_its_spin_eV": 0.14, "distance_to_the_conduction_bottom_of_the_other_spin_eV": 1.25, "hole_mass_mₑ": "over 50", "hole_masses_by_direction_mₑ": {"along b": "over 50", "at 3° from [10−1]": "over 50", "at 4° from [101]": "over 50"}, "hole_density_of_states_mass_mₑ": 20, "effective_density_of_valence_states_at_300_K_per_cm3": 2.2e+21, "valence_top_at": "zone-boundary point k = (0.5, 0.5, −0.5)", "distance_to_the_next_valence_band_of_its_spin_eV": 0.02, "distance_to_the_valence_top_of_the_other_spin_eV": "over 3"}, "ground_state": {"method": "r²SCAN+U", "program": "dft", "energy_above_hull_meV_per_atom": 0, "magnetic_order": "ferromagnetic", "kind_of_order_is_decided_in_this_method": false}, "notes_on_the_results": {"notes": ["Electrons, whose edge lies at Γ: 360 mₑ along b, 3900 at 5° from a and 19000 at 5° from the normal to the ab plane, with a harmonic mean of 980. Their density-of-states mass, that of one band with both spins which would hold as many carriers as all their valleys do, is 19.0 mₑ. At the edge's own wavevector, the next band of its spin lies 0.14 eV higher. Among the states within 0.1 eV of the edge, that vertical distance is no smaller. The other spin's edge lies about 1.25 eV higher.", "Holes, whose edge lies at the zone-boundary point k = (0.5, 0.5, −0.5): 110 mₑ along b, 2800 at 3° from [10−1] and 5000 at 4° from [101], with a harmonic mean of 320. Their density-of-states mass, that of one band with both spins which would hold as many carriers as all their valleys do, is 19.9 mₑ. At the edge's own wavevector, the next band of its spin lies 0.07 eV lower. Among the states within 0.1 eV of the edge, that vertical distance falls to about 0.02 eV. The other spin's edge lies about 3.33 eV lower.", "The gap of these bands, 1.75 eV, is well under HSE06's, 3.58, but HSE06 can overstate the gaps of such compounds, so either may be the nearer.", "The remaining notes are on the crystal's structure and ground state.", "The crystal's structure is within 0.1 Å of space group R-3m.", "The crystal's relaxation began in space group R-3m with 20 atoms in the primitive cell, and didn't keep that symmetry.", "The magnetic order is undecided, since the lowest states are too close to rank with confidence."], "on_the_method": {"known_error": "We have no test on magnets or on bands as narrow as its electrons' and holes', whose masses depend strongly on the functional and the U, and whose real carriers often hop as small polarons."}}, "run_times": {"this_property": ["r²SCAN+U single point with band energies, 4 runs (20 atoms, 108 k-points, spin-polarised): from 63 s (bands at 40 k-points) to 5.6 min (bands at 320 k-points) on 16 vCPUs (Intel Xeon), summing to 14 min.", "BoltzTraP2, band interpolation and Boltzmann transport (20 atoms, 6 bands, 50 irreducible k-points): 4 s on 4 vCPUs (Intel Xeon).", "Together these used 3.7 vCPU-hours."]}}